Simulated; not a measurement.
{"formula": "WMoO6", "space_group": "R3m", "property": "electronic permittivity and Born charges", "method": {"name": "HSE06 perturbation theory, with the ions held, on the structure from r²SCAN", "program": "our DFT code", "known_error": "In our tests of HSE06 on 19 crystals without moments, the electronic permittivity was typically 2% from the measured one, and at worst 35% too low."}, "notes": ["The indices and the reflectance, at normal incidence, hold well below the gap and above the vibrations, and the polarisability is by Clausius and Mossotti's relation. A single permittivity is a mean over directions, and the single index and the reflectance follow from the mean electronic permittivity. The principal indices are listed lowest first, and the birefringence is their spread.", "Tensors have x along a and y in the plane of a and b, and a Born tensor is that of the atom at its site's listed position, with a row for each direction of the field. An element's sites are numbered in the structure's order.", "The values leave out spin–orbit coupling.", "The remaining notes are on the crystal's structure and ground state.", "The gap in r²SCAN is typically 20 to 30% too narrow, by our tests."], "caution": "Some of these results are doubtful; see the notes after them.", "values": {"electronic_permittivity": 4.75, "refractive_index": 2.18, "principal_refractive_indices": [2.038, 2.247, 2.247], "birefringence": 0.209, "reflectance_below_the_gap": 0.138, "electronic_polarisability_Å3_per_formula_unit": 14.9, "electronic_permittivity_tensor": [[5.05, 0, 0], [0, 5.05, 0], [0, 0, 4.16]], "born_charges_e": [{"site": "W", "mean": 8.35, "tensor": [[9.19, 0, 0], [0, 9.19, 0], [0, 0, 6.69]]}, {"site": "Mo", "mean": 8.08, "tensor": [[8.85, 0, 0], [0, 8.85, 0], [0, 0, 6.54]]}, {"site": "O1", "mean": -2.77, "tensor": [[-4.01, 1.71, -2.0], [1.71, -2.04, 1.16], [-1.67, 0.97, -2.25]]}, {"site": "O2", "mean": -2.71, "tensor": [[-3.98, 1.72, -2.01], [1.72, -1.99, 1.16], [-1.63, 0.94, -2.16]]}]}, "structure": {"cell": {"a": 5.403, "c": 13.37}, "sites": [["W", "3a", 0, 0, 0], ["Mo", "3a", 0, 0, 0.4995], ["O", "9b", 0.1656, 0.8344, 0.6045], ["O", "9b", 0.1663, 0.8337, 0.1048]], "relaxed_in": "r²SCAN", "starting_structure": "a calculated one from the Alexandria database"}, "ground_state": {"method": "r²SCAN", "program": "our DFT code", "energy_above_hull_meV_per_atom": 23, "magnetic_order": "none"}, "repeats": [{"of": "the electrons' response", "report": ["VASP calculated the response to a field from finite fields in HSE06, on the structure from r²SCAN.", "Electronic permittivity ε∞, with the ions held: 4.99 in the plane of a and b and 4.12 along c, with a mean of 4.70. Well below the gap and above the vibrations, the mean gives a refractive index of 2.168, and the birefringence is 0.203, with the lower index for a field along c.", "Born charges in e, as means over directions: W +8.37 (principal values +6.72, +9.20 and +9.20), Mo +8.08 (principal values +6.56, +8.84 and +8.84), O1 −2.77 (principal values −6.15, −1.10 and −1.05), O2 −2.72 (principal values −6.12, −1.04 and −0.99).", "VASP's response to a field is on a fixed k-mesh, and unlike our DFT code's has no test of its own error. We set its finite fields up to 2.5 times as strong as those from which VASP warns of tunnelling."]}], "notes_on_the_results": {"notes": ["The structure's stability wasn't tested in HSE06. In r²SCAN a vibration at Γ is imaginary, at 50i cm⁻¹.", "The remaining notes are on the crystal's structure and ground state.", "Another structure of this formula, one from our own calculations in space group Pmn2_1, lies 19 meV per atom below the crystal."]}, "run_times": {"this_property": ["Our DFT code, HSE06 single point (8 atoms, 50 k-points): 10 s on 16 vCPUs (AMD EPYC).", "Our DFT code, HSE06 DFPT permittivity and Born charges with their ground state (8 atoms, 50 k-points, further k-points of its own for the field's response): 31 s on 16 vCPUs (AMD EPYC).", "Together these used 11 vCPU-minutes."]}}